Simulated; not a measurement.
{"formula": "HfNb2Se6", "space_group": "C2/m", "property": "electric field gradients and quadrupole couplings", "method": {"name": "r²SCAN+rVV10", "program": "dft", "known_error": "In our tests on 74 crystals, none a known magnet or with a U, 83 quadrupole couplings lay typically 10% from the measured ones, but small ones can be far off, and in four salts with nearly degenerate d orbitals Fe's Mössbauer splittings were mostly 1.6 to 3 times too large."}, "notes": ["The gradients are for atoms at rest. Vzz is the tensor's principal value of largest size. A coupling is the size of eQVzz/h, for the isotope's tabulated quadrupole moment Q (Stone, IAEA, INDC(NDS)-0833, 2021). A site's number counts its element's sites in the structure's order.", "Spin–orbit coupling is left out, which can move the gradients at and beside Hf. In our tests it moved some heavy elements' by next to nothing, and Bi's in Bi₂Se₃ by over half.", "The gradients are those of the magnetic state, whose order, uneven filling of the orbitals or slight distortion can give a site a gradient or an asymmetry that the structure's symmetry forbids. Where it makes a site's atoms differ, the largest is given. An NQR line leaves out the hyperfine field of that order, which would split it."], "caution": "Some of these results are doubtful; see the notes after them.", "values": {"sites": {"Hf": {"Vzz_1e21_V_per_m2": -11.2, "asymmetry": 0.91, "isotope": "177Hf", "quadrupole_coupling_size_MHz": 912, "highest_NQR_line_MHz": 178}, "Nb": {"Vzz_1e21_V_per_m2": -6.68, "asymmetry": 0.61, "Vzz_axis": "at 38° to its shortest bond (to Se)", "isotope": "93Nb", "quadrupole_coupling_size_MHz": 51.7, "highest_NQR_line_MHz": 8.35}, "Se1": {"Vzz_1e21_V_per_m2": -5.37, "asymmetry": 0.62}, "Se2": {"Vzz_1e21_V_per_m2": -3.28, "asymmetry": 0.79}, "Se3": {"Vzz_1e21_V_per_m2": 6.39, "asymmetry": 0.22}}}, "structure": {"cell": {"a": 13.89, "b": 3.582, "c": 8.83, "beta": 108.61}, "sites": [["Hf", "2a", 0, 0, 0], ["Nb", "4i", 0.3251, 0, 0.6515], ["Se", "4i", 0.0306, 0, 0.3136], ["Se", "4i", 0.3123, 0, 0.3551], ["Se", "4i", 0.3557, 0, 0.967]], "relaxed_in": "r²SCAN+rVV10", "starting_structure": "a calculated one from the Alexandria database"}, "ground_state": {"method": "r²SCAN+rVV10", "program": "dft", "energy_above_hull_meV_per_atom": 52, "magnetic_order": "antiferromagnetic"}, "notes_on_the_results": {"notes": ["By Löwdin's projections, Nb's d orbitals hold 4.03 electrons, and dxy + dx²−y² − (dxz + dyz)/2 − dz² is −0.14, with z along the axis of Vzz. These counts move charge from anions to cations, so they compare only between sites with like neighbours, and to about 0.03 electron. A positive imbalance makes Vzz more positive, but uneven p orbitals, which aren't counted, often outweigh it.", "At Hf, Se1, Se2 and Se3, a coarser mesh of k-points may change the gradient by up to a quarter, or by 0.04 × 10²¹ V/m² where it is small.", "Where the asymmetry is near 1, Vzz's sign and axis say little.", "The remaining notes are on the crystal's structure and ground state.", "DFT often gives a metal weak moments that the real one lacks, so this one's may not be real.", "In its magnetic order, a distortion strains the crystal by up to 0.5% and shifts atoms by up to 0.06 Å, which is averaged out in the structure that is given."]}, "run_times": {"this_property": ["r²SCAN+rVV10 single point with electric field gradients, 2 runs (18 atoms, spin-polarised): 2.2 min (245 k-points) and 4.5 min (486 k-points) on 16 vCPUs (AMD EPYC).", "r²SCAN+rVV10 single point (18 atoms, 240 k-points, spin-polarised): 3.3 min on 16 vCPUs (AMD EPYC).", "Together these used 2.7 vCPU-hours."]}}